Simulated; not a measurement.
{"formula": "Al2O3", "space_group": "R-3c", "property": "the gap and the moments in a hybrid functional", "method": {"name": "a hybrid functional, starting from the crystal as relaxed in r²SCAN", "program": "dft", "settings": {"hybrid": "r2SCAN0"}, "run_in": "r²SCAN0", "as_run": ["The DFT code calculated the crystal as relaxed in r²SCAN, with no atom moved, in r²SCAN0, which has 25% exact exchange at every range, with the rest of exchange and correlation from r²SCAN."], "in_general": "Bands and any moments are made self-consistent in the hybrid from the ground state's magnetic order, with atoms held and without spin–orbit coupling. The less a crystal screens, the more exact exchange it needs. In our tests against 125 nonmagnetic solids' measured gaps, HSE06 was mostly nearer where PBE0 gave under 5 eV, which averaged 0.5 too wide. PBE0 was nearer above. Beyond 6.5 eV both fell short. The DFT code gives the levels and the moments, and our own scripts find the band edges among them."}, "notes": ["The DFT code calculated the crystal as relaxed in r²SCAN, with no atom moved, in r²SCAN0, which has 25% exact exchange at every range, with the rest of exchange and correlation from r²SCAN."], "structure": {"cell": {"a": 4.759, "c": 12.995}, "sites": [["Al", "12c", 0, 0, 0.1481], ["O", "18e", 0.3064, 0, 0.25]], "relaxed_in": "r²SCAN", "starting_structure": "a measured one from the Crystallography Open Database"}, "values": {"band_gap_by_r²SCAN0_in_eV": 9.45}, "notes_on_the_results": {"notes": ["Band gap (r²SCAN0): 9.45 eV, direct, at Γ. r²SCAN's own gap is 7.14 eV, and direct."]}, "run_times": {"this_calculation": ["r²SCAN0 single point with band energies (10 atoms, 4×4×4 k-mesh, bands at 1 k-point): 6 s on 16 vCPUs (Intel Xeon)."]}}